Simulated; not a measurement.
{"material": "amorphous Zr₀.₈Si₀.₂O₂ on GaN", "family": "amorphous insulators on GaN and silicon carbide", "design": {"channel": "GaN", "host": "Zr", "guest": "Si", "share": 0.2, "nitrogen": 0}, "what": "one periodic stack of amorphous Zr₀.₈Si₀.₂O₂ and GaN(0001), with two interfaces", "formula": "Ga120Zr28H18N120O79Si7", "method": "Quenched from the melt with the learned potential PET-MAD, and partly relaxed in r²SCAN with the channel's inner planes held. The barriers use this stack's line-up, HSE06 edges for the channel, and dielectric-dependent PBE0 edges for the vibrating glass. The channel is two mirrored halves, whose backs are capped with hydrogen and face each other across a gap.", "check_against_measurements": {"summary": "Barriers for holes were compared with 18 photoemission values from three groups, mostly of simple oxides on GaN. A change of insulator within one group's values was 0.63 eV off, against 1.03 eV for predicting no change, but among the metal oxides alone it was hardly better than predicting no change. Barriers for electrons failed the same check (1.6 eV off, no better than no change), and oxynitrides, the interface's own dipole and the other properties are unchecked.", "properties": {"barrier for holes": {"bar": "missed, with an error in a change of 0.63 eV, where 0.5 was allowed and predicting no change gives 1.03", "least_change_taken_as_resolved": "0.65 eV"}}, "failed": {"barrier for electrons": "an error in a change of 1.63 eV, against a bar of 0.50 and 1.60 for predicting no change"}}, "known_limit": "Against 12 measured cases on GaN and SiC, ten of this method's conduction edges were within about 0.8 eV, as often high as low. MgO's was about 3 eV too low, and that of an oxide of Al and Ti 1.5 eV too high. So a change in the barrier for electrons between insulators was no better than predicting none.", "caveats": ["By our own rule, a cell is partly crystallised if its cations' strongest Bragg peak is over half a perfect crystal's. Glassy ones have 0.15 to 0.4 of it, and some lie between.", "The hybrid's gaps of these glasses can miss those of real films by about 2 eV either way. Silica's is 9.9 eV against a measured 8.9 (Afanas'ev and Stesmans, 2000), and MgO's barriers on GaN are 2.3 eV for holes and 0.1 for electrons, against a measured 1.2 and 2.8 (Supardan and colleagues, 2019)."], "against_photoemission": "This very pair wasn't compared. In the check's ZrO₂ on GaN, the insulator's conduction edge over the channel's valence edge is 0.32 eV below one group's measured value, and the barrier for holes is 0.75 eV above one group's measured value. This design may miss by another amount.", "quench_ps": 13.8, "partly_crystallised": false, "strongest_bragg_peak_of_the_cations": 0.223, "barriers_ev": {"electrons": 1.809, "holes": 1.136}, "r2scan_gap_at_one_k_point_ev": 2.428, "largest_force_left_ev_angstrom": 0.062, "structure_from_learned_potential": {"lattice_angstrom": [[9.567, 5.524, 0.0], [-9.567, 5.524, 0.0], [0.0, 0.0, 44.667]], "sites_fractional": [["Ga", 1.0, 0.5019, 0.6281], ["Ga", 0.1665, 0.8386, 0.6289], ["Ga", 0.9961, 0.002, 0.6284], ["Ga", 0.17, 0.3392, 0.626], ["Ga", 0.3358, 0.6705, 0.6287], ["Ga", 0.3311, 0.1691, 0.63], ["Ga", 0.5018, 0.5059, 0.6285], ["Ga", 0.6665, 0.8347, 0.6277], ["Ga", 0.5003, 0.0037, 0.6278], ["Ga", 0.6699, 0.3335, 0.6282], ["Ga", 0.8337, 0.6671, 0.631], ["Ga", 0.8403, 0.1732, 0.6231], ["N", 0.1687, 0.6716, 0.6153], ["N", 0.3336, 0.005, 0.6142], ["N", 0.1655, 0.1679, 0.6141], ["N", 0.3383, 0.5067, 0.6132], ["N", 0.5006, 0.8377, 0.6136], ["N", 0.5001, 0.3363, 0.6157], ["N", 0.6691, 0.6683, 0.6142], ["N", 0.831, 0.9992, 0.6129], ["N", 0.668, 0.167, 0.613], ["N", 0.8335, 0.5017, 0.6142], ["N", 0.9986, 0.8348, 0.6148], ["N", 0.0055, 0.3418, 0.6107], ["Ga", 0.1671, 0.6672, 0.5707], ["Ga", 0.3331, 0.0008, 0.5704], ["Ga", 0.1665, 0.1664, 0.5703], ["Ga", 0.3344, 0.5014, 0.5698], ["Ga", 0.5002, 0.834, 0.5701], ["Ga", 0.4997, 0.3337, 0.5709], ["Ga", 0.6675, 0.6666, 0.5705], ["Ga", 0.833, 0.9989, 0.5695], ["Ga", 0.6661, 0.1665, 0.5695], ["Ga", 0.8335, 0.5005, 0.5705], ["Ga", 0.9993, 0.8329, 0.5708], ["Ga", 0.0014, 0.3353, 0.5685], ["N", 0.0, 0.5, 0.5557], ["N", 0.1667, 0.8333, 0.5557], ["N", 0.0, 0.0, 0.5557], ["N", 0.1667, 0.3333, 0.5557], ["N", 0.3333, 0.6667, 0.5557], ["N", 0.3333, 0.1667, 0.5557], ["N", 0.5, 0.5, 0.5557], ["N", 0.6667, 0.8333, 0.5557], ["N", 0.5, 0.0, 0.5557], ["N", 0.6667, 0.3333, 0.5557], ["N", 0.8333, 0.6667, 0.5557], ["N", 0.8333, 0.1667, 0.5557], ["Ga", 0.0, 0.5, 0.5119], ["Ga", 0.1667, 0.8333, 0.5119], ["Ga", 0.0, 0.0, 0.5119], ["Ga", 0.1667, 0.3333, 0.5119], ["Ga", 0.3333, 0.6667, 0.5119], ["Ga", 0.3333, 0.1667, 0.5119], ["Ga", 0.5, 0.5, 0.5119], ["Ga", 0.6667, 0.8333, 0.5119], ["Ga", 0.5, 0.0, 0.5119], ["Ga", 0.6667, 0.3333, 0.5119], ["Ga", 0.8333, 0.6667, 0.5119], ["Ga", 0.8333, 0.1667, 0.5119], ["N", 0.1667, 0.6667, 0.4975], ["N", 0.3333, 1.0, 0.4975], ["N", 0.1667, 0.1667, 0.4975], ["N", 0.3333, 0.5, 0.4975], ["N", 0.5, 0.8333, 0.4975], ["N", 0.5, 0.3333, 0.4975], ["N", 0.6667, 0.6667, 0.4975], ["N", 0.8333, 1.0, 0.4975], ["N", 0.6667, 0.1667, 0.4975], ["N", 0.8333, 0.5, 0.4975], ["N", 0.0, 0.8333, 0.4975], ["N", 1.0, 0.3333, 0.4975], ["Ga", 0.1667, 0.6667, 0.4537], ["Ga", 0.3333, 1.0, 0.4537], ["Ga", 0.1667, 0.1667, 0.4537], ["Ga", 0.3333, 0.5, 0.4537], ["Ga", 0.5, 0.8333, 0.4537], ["Ga", 0.5, 0.3333, 0.4537], ["Ga", 0.6667, 0.6667, 0.4537], ["Ga", 0.8333, 1.0, 0.4537], ["Ga", 0.6667, 0.1667, 0.4537], ["Ga", 0.8333, 0.5, 0.4537], ["Ga", 0.0, 0.8333, 0.4537], ["Ga", 1.0, 0.3333, 0.4537], ["N", 0.0, 0.5, 0.4394], ["N", 0.1667, 0.8333, 0.4394], ["N", 0.0, 0.0, 0.4394], ["N", 0.1667, 0.3333, 0.4394], ["N", 0.3333, 0.6667, 0.4394], ["N", 0.3333, 0.1667, 0.4394], ["N", 0.5, 0.5, 0.4394], ["N", 0.6667, 0.8333, 0.4394], ["N", 0.5, 0.0, 0.4394], ["N", 0.6667, 0.3333, 0.4394], ["N", 0.8333, 0.6667, 0.4394], ["N", 0.8333, 0.1667, 0.4394], ["Ga", 0.0, 0.5, 0.3956], ["Ga", 0.1667, 0.8333, 0.3956], ["Ga", 0.0, 0.0, 0.3956], ["Ga", 0.1667, 0.3333, 0.3956], ["Ga", 0.3333, 0.6667, 0.3956], ["Ga", 0.3333, 0.1667, 0.3956], ["Ga", 0.5, 0.5, 0.3956], ["Ga", 0.6667, 0.8333, 0.3956], ["Ga", 0.5, 0.0, 0.3956], ["Ga", 0.6667, 0.3333, 0.3956], ["Ga", 0.8333, 0.6667, 0.3956], ["Ga", 0.8333, 0.1667, 0.3956], ["N", 0.1667, 0.6667, 0.3812], ["N", 0.3333, 1.0, 0.3812], ["N", 0.1667, 0.1667, 0.3812], ["N", 0.3333, 0.5, 0.3812], ["N", 0.5, 0.8333, 0.3812], ["N", 0.5, 0.3333, 0.3812], ["N", 0.6667, 0.6667, 0.3812], ["N", 0.8333, 1.0, 0.3812], ["N", 0.6667, 0.1667, 0.3812], ["N", 0.8333, 0.5, 0.3812], ["N", 0.0, 0.8333, 0.3812], ["N", 1.0, 0.3333, 0.3812], ["H", 0.3333, 1.0, 0.3584], ["H", 0.1667, 0.1667, 0.3584], ["H", 0.3333, 0.5, 0.3584], ["H", 0.5, 0.8333, 0.3584], ["H", 0.6667, 0.6667, 0.3584], ["H", 0.6667, 0.1667, 0.3584], ["H", 0.8333, 0.5, 0.3584], ["H", 0.0, 0.8333, 0.3584], ["H", 1.0, 0.3333, 0.3584], ["Ga", 0.9989, 0.4941, 0.0004], ["Ga", 0.1551, 0.8266, 0.0007], ["Ga", 0.0009, 0.0043, 0.0003], ["Ga", 0.1733, 0.3343, 0.0005], ["Ga", 0.3331, 0.6689, 0.9991], ["Ga", 0.3236, 0.1511, 0.0015], ["Ga", 0.5013, 0.4982, 0.999], ["Ga", 0.6696, 0.8323, 0.0007], ["Ga", 0.5, 0.9954, 0.9982], ["Ga", 0.6616, 0.3331, 0.999], ["Ga", 0.8552, 0.6706, 0.0007], ["Ga", 0.8353, 0.1671, 0.9988], ["N", 0.1656, 0.6632, 0.0146], ["N", 0.3321, 0.9883, 0.0147], ["N", 0.1653, 0.167, 0.0156], ["N", 0.3382, 0.5044, 0.0137], ["N", 0.5018, 0.8308, 0.014], ["N", 0.4913, 0.3258, 0.0138], ["N", 0.6757, 0.6638, 0.0118], ["N", 0.8337, 0.0021, 0.0148], ["N", 0.667, 0.1671, 0.012], ["N", 0.8317, 0.4952, 0.0144], ["N", 0.0009, 0.8434, 0.0165], ["N", 0.0028, 0.3289, 0.0142], ["Ga", 0.167, 0.6663, 0.058], ["Ga", 0.3334, 0.998, 0.0581], ["Ga", 0.1661, 0.1666, 0.0586], ["Ga", 0.3341, 0.501, 0.0577], ["Ga", 0.4998, 0.8331, 0.0577], ["Ga", 0.4987, 0.3324, 0.0577], ["Ga", 0.6681, 0.6663, 0.0572], ["Ga", 0.834, 0.0009, 0.0581], ["Ga", 0.6668, 0.1666, 0.057], ["Ga", 0.833, 0.4992, 0.0581], ["Ga", 0.0004, 0.8352, 0.0593], ["Ga", 0.0003, 0.3322, 0.0579], ["N", 0.0, 0.5, 0.0725], ["N", 0.1667, 0.8333, 0.0725], ["N", 0.0, 0.0, 0.0725], ["N", 0.1667, 0.3333, 0.0725], ["N", 0.3333, 0.6667, 0.0725], ["N", 0.3333, 0.1667, 0.0725], ["N", 0.5, 0.5, 0.0725], ["N", 0.6667, 0.8333, 0.0725], ["N", 0.5, 0.0, 0.0725], ["N", 0.6667, 0.3333, 0.0725], ["N", 0.8333, 0.6667, 0.0725], ["N", 0.8333, 0.1667, 0.0725], ["Ga", 0.0, 0.5, 0.1163], ["Ga", 0.1667, 0.8333, 0.1163], ["Ga", 0.0, 0.0, 0.1163], ["Ga", 0.1667, 0.3333, 0.1163], ["Ga", 0.3333, 0.6667, 0.1163], ["Ga", 0.3333, 0.1667, 0.1163], ["Ga", 0.5, 0.5, 0.1163], ["Ga", 0.6667, 0.8333, 0.1163], ["Ga", 0.5, 0.0, 0.1163], ["Ga", 0.6667, 0.3333, 0.1163], ["Ga", 0.8333, 0.6667, 0.1163], ["Ga", 0.8333, 0.1667, 0.1163], ["N", 0.1667, 0.6667, 0.1306], ["N", 0.3333, 1.0, 0.1306], ["N", 0.1667, 0.1667, 0.1306], ["N", 0.3333, 0.5, 0.1306], ["N", 0.5, 0.8333, 0.1306], ["N", 0.5, 0.3333, 0.1306], ["N", 0.6667, 0.6667, 0.1306], ["N", 0.8333, 1.0, 0.1306], ["N", 0.6667, 0.1667, 0.1306], ["N", 0.8333, 0.5, 0.1306], ["N", 0.0, 0.8333, 0.1306], ["N", 1.0, 0.3333, 0.1306], ["Ga", 0.1667, 0.6667, 0.1744], ["Ga", 0.3333, 1.0, 0.1744], ["Ga", 0.1667, 0.1667, 0.1744], ["Ga", 0.3333, 0.5, 0.1744], ["Ga", 0.5, 0.8333, 0.1744], ["Ga", 0.5, 0.3333, 0.1744], ["Ga", 0.6667, 0.6667, 0.1744], ["Ga", 0.8333, 1.0, 0.1744], ["Ga", 0.6667, 0.1667, 0.1744], ["Ga", 0.8333, 0.5, 0.1744], ["Ga", 0.0, 0.8333, 0.1744], ["Ga", 1.0, 0.3333, 0.1744], ["N", 0.0, 0.5, 0.1888], ["N", 0.1667, 0.8333, 0.1888], ["N", 0.0, 0.0, 0.1888], ["N", 0.1667, 0.3333, 0.1888], ["N", 0.3333, 0.6667, 0.1888], ["N", 0.3333, 0.1667, 0.1888], ["N", 0.5, 0.5, 0.1888], ["N", 0.6667, 0.8333, 0.1888], ["N", 0.5, 0.0, 0.1888], ["N", 0.6667, 0.3333, 0.1888], ["N", 0.8333, 0.6667, 0.1888], ["N", 0.8333, 0.1667, 0.1888], ["Ga", 0.0, 0.5, 0.2326], ["Ga", 0.1667, 0.8333, 0.2326], ["Ga", 0.0, 0.0, 0.2326], ["Ga", 0.1667, 0.3333, 0.2326], ["Ga", 0.3333, 0.6667, 0.2326], ["Ga", 0.3333, 0.1667, 0.2326], ["Ga", 0.5, 0.5, 0.2326], ["Ga", 0.6667, 0.8333, 0.2326], ["Ga", 0.5, 0.0, 0.2326], ["Ga", 0.6667, 0.3333, 0.2326], ["Ga", 0.8333, 0.6667, 0.2326], ["Ga", 0.8333, 0.1667, 0.2326], ["N", 0.1667, 0.6667, 0.2469], ["N", 0.3333, 1.0, 0.2469], ["N", 0.1667, 0.1667, 0.2469], ["N", 0.3333, 0.5, 0.2469], ["N", 0.5, 0.8333, 0.2469], ["N", 0.5, 0.3333, 0.2469], ["N", 0.6667, 0.6667, 0.2469], ["N", 0.8333, 1.0, 0.2469], ["N", 0.6667, 0.1667, 0.2469], ["N", 0.8333, 0.5, 0.2469], ["N", 0.0, 0.8333, 0.2469], ["N", 1.0, 0.3333, 0.2469], ["H", 0.3333, 1.0, 0.2697], ["H", 0.1667, 0.1667, 0.2697], ["H", 0.3333, 0.5, 0.2697], ["H", 0.5, 0.8333, 0.2697], ["H", 0.6667, 0.6667, 0.2697], ["H", 0.6667, 0.1667, 0.2697], ["H", 0.8333, 0.5, 0.2697], ["H", 0.0, 0.8333, 0.2697], ["H", 1.0, 0.3333, 0.2697], ["O", 0.7741, 0.9158, 0.7307], ["O", 0.3776, 0.4412, 0.8903], ["Zr", 0.7216, 0.0126, 0.8727], ["O", 0.0137, 0.7117, 0.9705], ["O", 0.2435, 0.3333, 0.7872], ["Zr", 0.1303, 0.8713, 0.8819], ["O", 0.4951, 0.4951, 0.9567], ["Zr", 0.5751, 0.838, 0.7529], ["O", 0.5373, 0.5591, 0.7916], ["O", 0.7991, 0.9642, 0.9093], ["O", 0.1347, 0.4769, 0.759], ["O", 0.9973, 0.4742, 0.6689], ["O", 0.4736, 0.9259, 0.7321], ["O", 0.0998, 0.7004, 0.7752], ["Si", 0.0234, 0.3485, 0.6777], ["O", 0.2068, 0.3284, 0.9592], ["O", 0.4909, 0.0167, 0.6698], ["O", 0.9981, 0.2858, 0.7119], ["O", 0.4915, 0.528, 0.6715], ["O", 0.9815, 0.7544, 0.851], ["Zr", 0.1232, 0.2873, 0.7482], ["O", 0.6585, 0.5864, 0.8565], ["Zr", 0.3083, 0.4987, 0.9283], ["O", 0.6297, 0.4679, 0.7212], ["O", 0.2299, 0.8073, 0.9129], ["O", 0.9292, 0.5254, 0.7348], ["Si", 0.8238, 0.9911, 0.9447], ["O", 0.7701, 0.6754, 0.7539], ["Zr", 0.4464, 0.0334, 0.8435], ["Zr", 0.1023, 0.8195, 0.8076], ["O", 0.6659, 0.8202, 0.849], ["Zr", 0.9471, 0.3182, 0.9215], ["O", 0.26, 0.2264, 0.8451], ["O", 0.8939, 0.4688, 0.909], ["O", 0.8323, 0.6483, 0.6712], ["Si", 0.0863, 0.5912, 0.7485], ["O", 0.4868, 0.2381, 0.8286], ["Zr", 0.6242, 0.4614, 0.7681], ["O", 0.1371, 0.0073, 0.7879], ["O", 0.7325, 0.8722, 0.7883], ["O", 0.3835, 0.099, 0.8784], ["Zr", 0.184, 0.1481, 0.9349], ["Zr", 0.8216, 0.557, 0.8784], ["O", 0.6464, 0.044, 0.7728], ["O", 0.4889, 0.9799, 0.9573], ["O", 0.0487, 0.0853, 0.7257], ["Zr", 0.3218, 0.8469, 0.7007], ["O", 0.379, 0.0225, 0.7964], ["Zr", 0.4643, 0.3076, 0.8749], ["Si", 0.6073, 0.1585, 0.6889], ["O", 0.7152, 0.1163, 0.7027], ["O", 0.5137, 0.9399, 0.8826], ["Zr", 0.9178, 0.9043, 0.7593], ["O", 0.1792, 0.8629, 0.6703], ["Zr", 0.0829, 0.1903, 0.8654], ["Zr", 0.1388, 0.9951, 0.6979], ["O", 0.6899, 0.864, 0.9604], ["Zr", 0.5014, 0.1027, 0.7584], ["O", 0.4039, 0.2662, 0.9242], ["Zr", 0.8411, 0.6246, 0.7145], ["Zr", 0.3122, 0.5463, 0.7986], ["Zr", 0.8685, 0.0624, 0.6994], ["O", 0.665, 0.3503, 0.866], ["Zr", 0.4241, 0.8483, 0.925], ["O", 0.3778, 0.7015, 0.6701], ["O", 0.4659, 0.6946, 0.9113], ["O", 0.9797, 0.9999, 0.6699], ["O", 0.9814, 0.4488, 0.9605], ["O", 0.118, 0.0401, 0.8943], ["O", 0.5275, 0.1952, 0.7154], ["O", 0.3169, 0.6692, 0.9573], ["O", 0.4316, 0.2637, 0.7642], ["O", 0.8438, 0.1474, 0.9552], ["Si", 0.0173, 0.4302, 0.8328], ["O", 0.6616, 0.2911, 0.7777], ["O", 0.1446, 0.5092, 0.9142], ["O", 0.9602, 0.1253, 0.7738], ["O", 0.9655, 0.721, 0.907], ["O", 0.9, 0.0728, 0.843], ["O", 0.243, 0.8727, 0.8437], ["O", 0.2979, 0.3385, 0.7237], ["O", 0.1715, 0.3716, 0.6661], ["O", 0.0841, 0.2449, 0.9094], ["O", 0.5075, 0.6912, 0.719], ["O", 0.6551, 0.297, 0.6683], ["O", 0.8975, 0.3073, 0.8104], ["O", 0.6329, 0.4799, 0.9082], ["Zr", 0.8041, 0.0851, 0.8015], ["Zr", 0.3065, 0.1884, 0.8004], ["O", 0.0782, 0.3601, 0.8551], ["O", 0.4166, 0.7266, 0.7797], ["O", 0.3913, 0.5909, 0.8393], ["O", 0.1473, 0.5549, 0.8164], ["O", 0.8172, 0.2036, 0.8901], ["Zr", 0.714, 0.7002, 0.8154], ["Si", 0.5099, 0.6833, 0.6835], ["Si", 0.55, 0.4008, 0.9384], ["O", 0.9879, 0.8303, 0.7232], ["O", 0.9138, 0.8038, 0.7999], ["O", 0.9005, 0.1993, 0.6621], ["O", 0.9752, 0.0096, 0.957], ["O", 0.641, 0.3582, 0.9592], ["O", 0.6529, 0.815, 0.6691], ["Zr", 0.5185, 0.6428, 0.8716], ["O", 0.2799, 0.9846, 0.7233], ["O", 0.7441, 0.5203, 0.8071], ["O", 0.2361, 0.0613, 0.9661], ["Zr", 0.0533, 0.6286, 0.9331], ["Zr", 0.722, 0.3359, 0.8222], ["Zr", 0.4444, 0.338, 0.7013], ["O", 0.1921, 0.6791, 0.7216], ["O", 0.314, 0.1776, 0.6719], ["O", 0.9138, 0.4815, 0.847], ["O", 0.6567, 0.1021, 0.8339]]}, "structure_after_r2scan": {"lattice_angstrom": [[9.567, 5.524, 0.0], [-9.567, 5.524, 0.0], [0.0, 0.0, 44.667]], "sites_fractional": [["Ga", 0.9992, 0.5007, 0.6283], ["Ga", 0.166, 0.8375, 0.6291], ["Ga", 0.9958, 0.0012, 0.6287], ["Ga", 0.1696, 0.3389, 0.6261], ["Ga", 0.3355, 0.6698, 0.6286], ["Ga", 0.3303, 0.1678, 0.6299], ["Ga", 0.5017, 0.5057, 0.6282], ["Ga", 0.6663, 0.8343, 0.6277], ["Ga", 0.4998, 0.0027, 0.6279], ["Ga", 0.6686, 0.3326, 0.6284], ["Ga", 0.8331, 0.6661, 0.6311], ["Ga", 0.8402, 0.1725, 0.6233], ["N", 0.1681, 0.6705, 0.6154], ["N", 0.3334, 0.0041, 0.6142], ["N", 0.1651, 0.1675, 0.6142], ["N", 0.3379, 0.5063, 0.6132], ["N", 0.5004, 0.8372, 0.6136], ["N", 0.4995, 0.3358, 0.6157], ["N", 0.6692, 0.6682, 0.6142], ["N", 0.8311, 0.9988, 0.613], ["N", 0.6678, 0.1666, 0.6132], ["N", 0.8328, 0.5005, 0.6144], ["N", 0.9983, 0.8342, 0.6149], ["N", 0.005, 0.3411, 0.6107], ["Ga", 0.1669, 0.6671, 0.5708], ["Ga", 0.3331, 0.0006, 0.5705], ["Ga", 0.1664, 0.1664, 0.5704], ["Ga", 0.3343, 0.5013, 0.5698], ["Ga", 0.5002, 0.834, 0.5701], ["Ga", 0.4995, 0.3336, 0.5709], ["Ga", 0.6676, 0.6667, 0.5705], ["Ga", 0.8331, 0.9989, 0.5696], ["Ga", 0.6661, 0.1665, 0.5697], ["Ga", 0.8334, 0.5004, 0.5707], ["Ga", 0.9993, 0.8329, 0.5709], ["Ga", 0.0014, 0.3353, 0.5686], ["N", 0.0, 0.5, 0.5557], ["N", 0.1667, 0.8333, 0.5557], ["N", 0.0, 0.0, 0.5557], ["N", 0.1667, 0.3333, 0.5557], ["N", 0.3333, 0.6667, 0.5557], ["N", 0.3333, 0.1667, 0.5557], ["N", 0.5, 0.5, 0.5557], ["N", 0.6667, 0.8333, 0.5557], ["N", 0.5, 0.0, 0.5557], ["N", 0.6667, 0.3333, 0.5557], ["N", 0.8333, 0.6667, 0.5557], ["N", 0.8333, 0.1667, 0.5557], ["Ga", 0.0, 0.5, 0.5119], ["Ga", 0.1667, 0.8333, 0.5119], ["Ga", 0.0, 0.0, 0.5119], ["Ga", 0.1667, 0.3333, 0.5119], ["Ga", 0.3333, 0.6667, 0.5119], ["Ga", 0.3333, 0.1667, 0.5119], ["Ga", 0.5, 0.5, 0.5119], ["Ga", 0.6667, 0.8333, 0.5119], ["Ga", 0.5, 0.0, 0.5119], ["Ga", 0.6667, 0.3333, 0.5119], ["Ga", 0.8333, 0.6667, 0.5119], ["Ga", 0.8333, 0.1667, 0.5119], ["N", 0.1667, 0.6667, 0.4975], ["N", 0.3333, 1.0, 0.4975], ["N", 0.1667, 0.1667, 0.4975], ["N", 0.3333, 0.5, 0.4975], ["N", 0.5, 0.8333, 0.4975], ["N", 0.5, 0.3333, 0.4975], ["N", 0.6667, 0.6667, 0.4975], ["N", 0.8333, 1.0, 0.4975], ["N", 0.6667, 0.1667, 0.4975], ["N", 0.8333, 0.5, 0.4975], ["N", 0.0, 0.8333, 0.4975], ["N", 1.0, 0.3333, 0.4975], ["Ga", 0.1667, 0.6667, 0.4537], ["Ga", 0.3333, 1.0, 0.4537], ["Ga", 0.1667, 0.1667, 0.4537], ["Ga", 0.3333, 0.5, 0.4537], ["Ga", 0.5, 0.8333, 0.4537], ["Ga", 0.5, 0.3333, 0.4537], ["Ga", 0.6667, 0.6667, 0.4537], ["Ga", 0.8333, 1.0, 0.4537], ["Ga", 0.6667, 0.1667, 0.4537], ["Ga", 0.8333, 0.5, 0.4537], ["Ga", 0.0, 0.8333, 0.4537], ["Ga", 1.0, 0.3333, 0.4537], ["N", 0.0, 0.5, 0.4394], ["N", 0.1667, 0.8333, 0.4394], ["N", 0.0, 0.0, 0.4394], ["N", 0.1667, 0.3333, 0.4394], ["N", 0.3333, 0.6667, 0.4394], ["N", 0.3333, 0.1667, 0.4394], ["N", 0.5, 0.5, 0.4394], ["N", 0.6667, 0.8333, 0.4394], ["N", 0.5, 0.0, 0.4394], ["N", 0.6667, 0.3333, 0.4394], ["N", 0.8333, 0.6667, 0.4394], ["N", 0.8333, 0.1667, 0.4394], ["Ga", 0.0, 0.5, 0.3956], ["Ga", 0.1667, 0.8333, 0.3956], ["Ga", 0.0, 0.0, 0.3956], ["Ga", 0.1667, 0.3333, 0.3956], ["Ga", 0.3333, 0.6667, 0.3956], ["Ga", 0.3333, 0.1667, 0.3956], ["Ga", 0.5, 0.5, 0.3956], ["Ga", 0.6667, 0.8333, 0.3956], ["Ga", 0.5, 0.0, 0.3956], ["Ga", 0.6667, 0.3333, 0.3956], ["Ga", 0.8333, 0.6667, 0.3956], ["Ga", 0.8333, 0.1667, 0.3956], ["N", 0.1667, 0.6667, 0.3812], ["N", 0.3333, 1.0, 0.3812], ["N", 0.1667, 0.1667, 0.3812], ["N", 0.3333, 0.5, 0.3812], ["N", 0.5, 0.8333, 0.3812], ["N", 0.5, 0.3333, 0.3812], ["N", 0.6667, 0.6667, 0.3812], ["N", 0.8333, 1.0, 0.3812], ["N", 0.6667, 0.1667, 0.3812], ["N", 0.8333, 0.5, 0.3812], ["N", 0.0, 0.8333, 0.3812], ["N", 1.0, 0.3333, 0.3812], ["H", 0.3333, 1.0, 0.3584], ["H", 0.1667, 0.1667, 0.3584], ["H", 0.3333, 0.5, 0.3584], ["H", 0.5, 0.8333, 0.3584], ["H", 0.6667, 0.6667, 0.3584], ["H", 0.6667, 0.1667, 0.3584], ["H", 0.8333, 0.5, 0.3584], ["H", 0.0, 0.8333, 0.3584], ["H", 1.0, 0.3333, 0.3584], ["Ga", 0.9978, 0.4933, 0.0004], ["Ga", 0.1546, 0.8274, 0.0002], ["Ga", 0.9997, 0.003, 0.0005], ["Ga", 0.1726, 0.3329, 0.0008], ["Ga", 0.3319, 0.6677, 0.9991], ["Ga", 0.3227, 0.15, 0.0017], ["Ga", 0.5001, 0.4974, 0.9992], ["Ga", 0.6683, 0.8314, 0.0008], ["Ga", 0.4988, 0.9944, 0.9983], ["Ga", 0.6608, 0.3326, 0.9991], ["Ga", 0.8541, 0.6702, 0.0006], ["Ga", 0.8345, 0.1661, 0.9987], ["N", 0.1644, 0.6629, 0.0144], ["N", 0.3317, 0.9879, 0.0148], ["N", 0.1644, 0.1655, 0.0158], ["N", 0.3373, 0.5035, 0.0139], ["N", 0.5008, 0.83, 0.0141], ["N", 0.4904, 0.3253, 0.0139], ["N", 0.6745, 0.6632, 0.012], ["N", 0.8328, 0.0014, 0.0149], ["N", 0.6664, 0.1664, 0.012], ["N", 0.8309, 0.4948, 0.0144], ["N", 0.0005, 0.8425, 0.0166], ["N", 0.002, 0.3279, 0.0142], ["Ga", 0.1669, 0.6664, 0.0579], ["Ga", 0.3333, 0.9978, 0.0581], ["Ga", 0.1659, 0.1665, 0.0587], ["Ga", 0.3339, 0.501, 0.0577], ["Ga", 0.4996, 0.833, 0.0577], ["Ga", 0.4984, 0.3322, 0.0578], ["Ga", 0.6681, 0.6662, 0.0572], ["Ga", 0.8338, 0.0008, 0.0581], ["Ga", 0.6667, 0.1664, 0.057], ["Ga", 0.8329, 0.4992, 0.0581], ["Ga", 0.0004, 0.8351, 0.0593], ["Ga", 0.0002, 0.3321, 0.0579], ["N", 0.0, 0.5, 0.0725], ["N", 0.1667, 0.8333, 0.0725], ["N", 0.0, 0.0, 0.0725], ["N", 0.1667, 0.3333, 0.0725], ["N", 0.3333, 0.6667, 0.0725], ["N", 0.3333, 0.1667, 0.0725], ["N", 0.5, 0.5, 0.0725], ["N", 0.6667, 0.8333, 0.0725], ["N", 0.5, 0.0, 0.0725], ["N", 0.6667, 0.3333, 0.0725], ["N", 0.8333, 0.6667, 0.0725], ["N", 0.8333, 0.1667, 0.0725], ["Ga", 0.0, 0.5, 0.1163], ["Ga", 0.1667, 0.8333, 0.1163], ["Ga", 0.0, 0.0, 0.1163], ["Ga", 0.1667, 0.3333, 0.1163], ["Ga", 0.3333, 0.6667, 0.1163], ["Ga", 0.3333, 0.1667, 0.1163], ["Ga", 0.5, 0.5, 0.1163], ["Ga", 0.6667, 0.8333, 0.1163], ["Ga", 0.5, 0.0, 0.1163], ["Ga", 0.6667, 0.3333, 0.1163], ["Ga", 0.8333, 0.6667, 0.1163], ["Ga", 0.8333, 0.1667, 0.1163], ["N", 0.1667, 0.6667, 0.1306], ["N", 0.3333, 1.0, 0.1306], ["N", 0.1667, 0.1667, 0.1306], ["N", 0.3333, 0.5, 0.1306], ["N", 0.5, 0.8333, 0.1306], ["N", 0.5, 0.3333, 0.1306], ["N", 0.6667, 0.6667, 0.1306], ["N", 0.8333, 1.0, 0.1306], ["N", 0.6667, 0.1667, 0.1306], ["N", 0.8333, 0.5, 0.1306], ["N", 0.0, 0.8333, 0.1306], ["N", 1.0, 0.3333, 0.1306], ["Ga", 0.1667, 0.6667, 0.1744], ["Ga", 0.3333, 1.0, 0.1744], ["Ga", 0.1667, 0.1667, 0.1744], ["Ga", 0.3333, 0.5, 0.1744], ["Ga", 0.5, 0.8333, 0.1744], ["Ga", 0.5, 0.3333, 0.1744], ["Ga", 0.6667, 0.6667, 0.1744], ["Ga", 0.8333, 1.0, 0.1744], ["Ga", 0.6667, 0.1667, 0.1744], ["Ga", 0.8333, 0.5, 0.1744], ["Ga", 0.0, 0.8333, 0.1744], ["Ga", 1.0, 0.3333, 0.1744], ["N", 0.0, 0.5, 0.1888], ["N", 0.1667, 0.8333, 0.1888], ["N", 0.0, 0.0, 0.1888], ["N", 0.1667, 0.3333, 0.1888], ["N", 0.3333, 0.6667, 0.1888], ["N", 0.3333, 0.1667, 0.1888], ["N", 0.5, 0.5, 0.1888], ["N", 0.6667, 0.8333, 0.1888], ["N", 0.5, 0.0, 0.1888], ["N", 0.6667, 0.3333, 0.1888], ["N", 0.8333, 0.6667, 0.1888], ["N", 0.8333, 0.1667, 0.1888], ["Ga", 0.0, 0.5, 0.2326], ["Ga", 0.1667, 0.8333, 0.2326], ["Ga", 0.0, 0.0, 0.2326], ["Ga", 0.1667, 0.3333, 0.2326], ["Ga", 0.3333, 0.6667, 0.2326], ["Ga", 0.3333, 0.1667, 0.2326], ["Ga", 0.5, 0.5, 0.2326], ["Ga", 0.6667, 0.8333, 0.2326], ["Ga", 0.5, 0.0, 0.2326], ["Ga", 0.6667, 0.3333, 0.2326], ["Ga", 0.8333, 0.6667, 0.2326], ["Ga", 0.8333, 0.1667, 0.2326], ["N", 0.1667, 0.6667, 0.2469], ["N", 0.3333, 1.0, 0.2469], ["N", 0.1667, 0.1667, 0.2469], ["N", 0.3333, 0.5, 0.2469], ["N", 0.5, 0.8333, 0.2469], ["N", 0.5, 0.3333, 0.2469], ["N", 0.6667, 0.6667, 0.2469], ["N", 0.8333, 1.0, 0.2469], ["N", 0.6667, 0.1667, 0.2469], ["N", 0.8333, 0.5, 0.2469], ["N", 0.0, 0.8333, 0.2469], ["N", 1.0, 0.3333, 0.2469], ["H", 0.3333, 1.0, 0.2697], ["H", 0.1667, 0.1667, 0.2697], ["H", 0.3333, 0.5, 0.2697], ["H", 0.5, 0.8333, 0.2697], ["H", 0.6667, 0.6667, 0.2697], ["H", 0.6667, 0.1667, 0.2697], ["H", 0.8333, 0.5, 0.2697], ["H", 0.0, 0.8333, 0.2697], ["H", 1.0, 0.3333, 0.2697], ["O", 0.774, 0.9144, 0.7308], ["O", 0.3772, 0.4393, 0.8898], ["Zr", 0.7212, 0.0091, 0.8726], ["O", 0.0115, 0.7111, 0.9704], ["O", 0.2418, 0.3278, 0.7874], ["Zr", 0.1226, 0.8653, 0.8824], ["O", 0.4932, 0.4937, 0.9569], ["Zr", 0.5752, 0.835, 0.7528], ["O", 0.5334, 0.5526, 0.7916], ["O", 0.7999, 0.9609, 0.9093], ["O", 0.1355, 0.4731, 0.7589], ["O", 0.994, 0.4706, 0.6691], ["O", 0.4733, 0.9234, 0.7322], ["O", 0.101, 0.6966, 0.775], ["Si", 0.0227, 0.3465, 0.6781], ["O", 0.2054, 0.3249, 0.9599], ["O", 0.49, 0.0136, 0.67], ["O", 0.9991, 0.2833, 0.7121], ["O", 0.4922, 0.5273, 0.6712], ["O", 0.9752, 0.7466, 0.8515], ["Zr", 0.1252, 0.2829, 0.7482], ["O", 0.6542, 0.5816, 0.8565], ["Zr", 0.3051, 0.4921, 0.9279], ["O", 0.629, 0.4629, 0.7214], ["O", 0.2251, 0.8022, 0.913], ["O", 0.9301, 0.5231, 0.7347], ["Si", 0.8219, 0.9879, 0.9447], ["O", 0.7679, 0.6703, 0.7543], ["Zr", 0.4441, 0.0277, 0.8442], ["Zr", 0.0984, 0.8116, 0.8079], ["O", 0.6673, 0.8182, 0.849], ["Zr", 0.9453, 0.3166, 0.9216], ["O", 0.2577, 0.2229, 0.8457], ["O", 0.8926, 0.4656, 0.9086], ["O", 0.8292, 0.6455, 0.6713], ["Si", 0.0873, 0.5875, 0.7484], ["O", 0.4846, 0.233, 0.8291], ["Zr", 0.6211, 0.4552, 0.7682], ["O", 0.1356, 0.0008, 0.7885], ["O", 0.7313, 0.8673, 0.7882], ["O", 0.3877, 0.0986, 0.8793], ["Zr", 0.1803, 0.1438, 0.9354], ["Zr", 0.8178, 0.5529, 0.8782], ["O", 0.6452, 0.0392, 0.7732], ["O", 0.4838, 0.9741, 0.9575], ["O", 0.0478, 0.0819, 0.7259], ["Zr", 0.3215, 0.8438, 0.7007], ["O", 0.3796, 0.0182, 0.7972], ["Zr", 0.463, 0.3047, 0.8748], ["Si", 0.6045, 0.1558, 0.6892], ["O", 0.7151, 0.1165, 0.7027], ["O", 0.5117, 0.9326, 0.8827], ["Zr", 0.9168, 0.9001, 0.7596], ["O", 0.178, 0.8599, 0.6705], ["Zr", 0.082, 0.1893, 0.866], ["Zr", 0.1388, 0.9936, 0.6982], ["O", 0.6883, 0.8608, 0.9605], ["Zr", 0.4997, 0.098, 0.7591], ["O", 0.3989, 0.2653, 0.9248], ["Zr", 0.8402, 0.6213, 0.7147], ["Zr", 0.3122, 0.5422, 0.7985], ["Zr", 0.8679, 0.0603, 0.6995], ["O", 0.6642, 0.3475, 0.8661], ["Zr", 0.4193, 0.8427, 0.9251], ["O", 0.3771, 0.6995, 0.67], ["O", 0.4601, 0.6884, 0.9114], ["O", 0.9788, 0.9971, 0.6701], ["O", 0.9748, 0.4454, 0.9607], ["O", 0.1152, 0.0371, 0.8949], ["O", 0.5237, 0.1903, 0.7158], ["O", 0.3149, 0.6654, 0.9575], ["O", 0.43, 0.2568, 0.7655], ["O", 0.8419, 0.1442, 0.9553], ["Si", 0.0154, 0.4267, 0.8328], ["O", 0.661, 0.2865, 0.7778], ["O", 0.1419, 0.507, 0.915], ["O", 0.9602, 0.1211, 0.774], ["O", 0.9593, 0.7172, 0.9075], ["O", 0.9, 0.0715, 0.8433], ["O", 0.2375, 0.8719, 0.8446], ["O", 0.3001, 0.3299, 0.7236], ["O", 0.171, 0.3714, 0.6661], ["O", 0.0883, 0.2474, 0.91], ["O", 0.5076, 0.6883, 0.7188], ["O", 0.6464, 0.2939, 0.6686], ["O", 0.8961, 0.3023, 0.8106], ["O", 0.6302, 0.4758, 0.9084], ["Zr", 0.8038, 0.0808, 0.8014], ["Zr", 0.3043, 0.1823, 0.8011], ["O", 0.0747, 0.3581, 0.856], ["O", 0.4165, 0.722, 0.7794], ["O", 0.3918, 0.5935, 0.8391], ["O", 0.1464, 0.5507, 0.8164], ["O", 0.8171, 0.1985, 0.8906], ["Zr", 0.7109, 0.6946, 0.8152], ["Si", 0.5097, 0.682, 0.6833], ["Si", 0.5467, 0.3983, 0.9386], ["O", 0.9855, 0.8271, 0.7233], ["O", 0.9117, 0.7975, 0.8002], ["O", 0.9005, 0.1971, 0.6622], ["O", 0.973, 0.0068, 0.9574], ["O", 0.6373, 0.3551, 0.9594], ["O", 0.6523, 0.8149, 0.6691], ["Zr", 0.5172, 0.6422, 0.8716], ["O", 0.2758, 0.978, 0.7235], ["O", 0.7387, 0.5141, 0.8074], ["O", 0.2325, 0.0565, 0.9667], ["Zr", 0.0478, 0.6248, 0.9331], ["Zr", 0.7198, 0.3301, 0.8223], ["Zr", 0.4474, 0.337, 0.7], ["O", 0.1938, 0.6748, 0.7215], ["O", 0.3127, 0.173, 0.6718], ["O", 0.9109, 0.4775, 0.8466], ["O", 0.655, 0.0971, 0.8344]]}, "definitions": "The barrier for holes is the channel's valence edge less the insulator's, and that for electrons is the insulator's conduction edge less the channel's. By our own rule, the glass's valence edge passes over one filled level for every 20 anions, which in oxides usually puts it 0.2 to 0.7 eV under the highest, and with nitrogen can put it further. Its conduction edge passes over up to as many empty levels that are spread over fewer than ten atoms.", "run_times": ["r²SCAN and HSE06 on the channel's crystal (4 atoms): 11 s on 16 vCPUs (Intel Xeon).", "melt, quench and vibrations of the glass with PET-MAD, 6 runs (105 atoms): 1,976 to 2,163 s each on 4 vCPUs (AMD EPYC).", "r²SCAN relaxation of the glass in the DFT code, 6 runs (105 atoms): 172 to 545 s each on 16 vCPUs (AMD EPYC, Intel Xeon).", "levels of the glass in the DFT code, once with HSE06 and twice with dielectric-dependent PBE0, 6 runs (105 atoms): 219 to 463 s each on 16 vCPUs (AMD EPYC, Intel Xeon).", "melt and quench of the insulator on the channel with PET-MAD, 10 runs (282 atoms): 1,074 to 4,193 s each on 16 vCPUs (AMD EPYC, Intel Xeon).", "r²SCAN relaxation of the stack in the DFT code, 10 runs (372 atoms): 355 to 721 s each on 16 vCPUs (AMD EPYC, Intel Xeon)."]}